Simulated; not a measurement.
{"formula": "La3CBi", "space_group": "Pm-3m", "property": "orbital make-up of the electronic states", "method": {"name": "r²SCAN+rVV10, with Löwdin's projections of the states", "program": "our DFT code", "known_error": "In our tests on 61 crystals, our DFT code and VASP agreed within 0.05 eV on a centre and 1 point on a share nine times in ten, but another choice of orbitals often changes a share by 10 to 60% of itself, and typically moves a centre by 0.1 eV, or by 0.3 for an early metal's d and 0.7 for a metal's p."}, "notes": ["Our DFT code projects the states on free atoms' orbitals, made orthogonal by Löwdin's method, and our own script averages over energy, so counts and shares are approximate.", "A shell's centre is the mean energy of the middle 80% of its filled states, over all its element's atoms, and its marks are the means around their 10% and 90% points. Its count includes its share of the bonds, so a formally empty shell has one too.", "Energies are from the Fermi level, and states are counted down to −12 eV, or −17 for La 5d, C 2p, Bi 6s and Bi 6p. A shell may have gaps between its marks, so its centre is a mean and needn't be a level. Weight in a distant band can pull a mark far out, and the centre too.", "Densities of states are of both spins, and are converged to about 5%, except beside narrow peaks and in dips. Those at the Fermi level are averaged over about 0.1 eV, so beside a steep edge they take in its tail.", "The rest of the states lies in shells that aren't named, such as most elements' outer s, or in no orbital, as between the atoms. Most metals' empty p shells aren't projected on, so their neighbours' counts and shares take in part of that weight.", "The d shell of La is wide enough to take in part of the neighbours' states, so its weight in the filled states and at the Fermi level can be too high.", "The f shell of La is empty in the free atom, so its count is mixed in from other states, and its weight in the filled states and at the Fermi level depends much on the projection.", "These states are calculated without spin–orbit coupling, which would split Bi 6p."], "caution": "The crystal's structure or ground state is in some doubt; see the notes after the results.", "structure": {"cell": {"a": 5.2}, "sites": [["La", "3c", 0, 0.5, 0.5], ["C", "1b", 0.5, 0.5, 0.5], ["Bi", "1a", 0, 0, 0]], "relaxed_in": "r²SCAN+rVV10", "starting_structure": "a calculated one from the Alexandria database"}, "values": {"filled_shells": {"La 5d": {"electrons_per_atom": 2.1, "centre_eV": null, "lower_mark_eV": null, "upper_mark_eV": -0.3}, "La 4f": {"electrons_per_atom": 0.2, "centre_eV": -1.54, "lower_mark_eV": -4.6, "upper_mark_eV": -0.2}, "C 2p": {"electrons_per_atom": 3.1, "centre_eV": -2.01, "lower_mark_eV": -3.2, "upper_mark_eV": -0.9}, "Bi 6s": {"electrons_per_atom": 1.6, "centre_eV": -11.18, "lower_mark_eV": -11.3, "upper_mark_eV": -11.1}, "Bi 6p": {"electrons_per_atom": 3.6, "centre_eV": -2.82, "lower_mark_eV": -3.5, "upper_mark_eV": -2.3}}, "states_at_the_fermi_level_per_eV_per_atom": 0.73, "mean_states_per_eV_per_atom_in_ranges_from_the_fermi_level": {"−1.5 to 0 eV": 0.54, "−0.3 to 0 eV": 0.63, "0 to 0.3 eV": 0.78, "0 to 1.5 eV": 1.1}, "shares_at_the_fermi_level_percent": {"La 5d": 74, "La 4f": 11, "C 2p": 6, "Bi 6p": 3, "the rest": 6}, "states_at_the_fermi_level_per_eV_per_atom_of_its_element": {"La 5d": 0.91, "La 4f": 0.13, "C 2p": 0.22, "Bi 6s": 0.015, "Bi 6p": 0.094}}, "ground_state": {"method": "r²SCAN+rVV10", "program": "our DFT code", "energy_above_hull_meV_per_atom": 18, "magnetic_order": "none"}, "notes_on_the_results": {"notes": ["Part of La 5d lies far down, among the s bands, which pull its lower mark down to −6.8 eV, and can pull its centre too, which comes out at −2.09 eV, so neither is given as a value.", "Within 1.5 eV of the Fermi level the density of states, per eV and atom and averaged over about 0.1 eV, is highest (1.90) at +0.90 eV. Within 1.5 eV of the Fermi level it is lowest (0.32) at −0.75 eV.", "The remaining notes are on the crystal's structure and ground state.", "The crystal lies 18 meV per atom above another structure of this formula, one built by analogy with a form of La₃HgC, in space group Pnma."]}, "run_times": {"this_property": ["Our DFT code, r²SCAN+rVV10 single point with density of states (5 atoms, 7×7×7 k-mesh, 13×13×13 k-mesh for the density of states): 18 s on 4 vCPUs (Intel Xeon)."]}}